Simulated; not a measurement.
{"series": "The hop of an interstitial vanadium in crystals with a gap, at the charge 0", "what_changes": "the host", "about": "These values are gathered from the members' own records, and the series may have further members that aren't given here. A pair of members is compared in the methods that have both. The methods disagree on it if two put it in opposite orders, each by more than any stated margin, and it's otherwise too close to tell if one is within that margin. Signs are counted likewise. A percentage is null where the mean size is within the margin. Agreement between methods doesn't show that they're right.", "quantities": [{"quantity": "the migration volume, in Å³", "methods_and_checks": ["Plane-wave PAW DFT, from supercells' stresses, with each method on its own lattice. This kind missed its check against measurements. The main methods missed five measured migration volumes, all small, by 93% of their mean size on average. Only one was in a host with a gap, germanium, where r²SCAN has the right sign but over twice the size. No saddle's anisotropy was checked. A migration volume can depend on the supercell's size, mostly in oxides and Ge. In r²SCAN a larger supercell changed 13 of 77 migration volumes by over 10% and 0.5 Å³, with a median of 19% among those. Ten of them were among the 32 in oxides, and two among the five in Ge."], "members": [{"member": "SiGe ordered as zinc blende", "note": "By the search, a change of spin on the way could lower the barrier.", "r²SCAN": 12.4, "HSE06": 12.0, "PBEsol": 13.0}, {"member": "diamond", "r²SCAN": 0.5, "HSE06": 0.5, "PBEsol": 0.4}, {"member": "zinc-blende AlAs", "r²SCAN": 9.7, "HSE06": 9.7, "PBEsol": 9.7}, {"member": "zinc-blende BAs", "note": "By the search, a change of spin on the way could lower the barrier.", "r²SCAN": 7.9, "HSE06": 7.8, "PBEsol": 7.6}, {"member": "zinc-blende GaP", "r²SCAN": 8.9, "HSE06": 8.8, "PBEsol": 8.9}], "agreement": {"margin": 0.7, "all methods": {"on_each_member's_sign": {"agree": 4, "disagree": 0, "too_close_to_tell": 1}, "on_each_pair's_order": {"agree": 10, "disagree": 0}}, "HSE06 against r²SCAN": {"on_each_member's_sign": {"agree": 4, "disagree": 0, "too_close_to_tell": 1}, "on_each_pair's_order": {"agree": 10, "disagree": 0}, "mean_difference": -0.12, "mean_absolute_difference_as_percent_of_the_mean_size": 1.5, "mean_absolute_difference_in_changes_between_members_as_percent_of_their_mean_size": 3.5}, "PBEsol against r²SCAN": {"on_each_member's_sign": {"agree": 4, "disagree": 0, "too_close_to_tell": 1}, "on_each_pair's_order": {"agree": 10, "disagree": 0}, "mean_difference": 0.04, "mean_absolute_difference_as_percent_of_the_mean_size": 2.5, "mean_absolute_difference_in_changes_between_members_as_percent_of_their_mean_size": 7.4}}}]}